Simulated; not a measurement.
{"formula": "CuAlCl4", "space_group": "P-42c", "property": "point defect", "of": {"defect": "interstitial Cl"}, "method": {"name": "r²SCAN supercell at one k-point, searched from several starting structures in PBEsol, corrected for its size, and set against HSE06's band edges", "program": "VASP 6.6.1, with our DFT code for the band edges and the permittivity, and pydefect 0.10.1 for the correction", "known_error": "This sort of defect wasn't checked systematically, but donors' levels deeper than 0.1 eV were 0.4 eV from measured ones on average, and anion vacancies' 0.6 eV, and localised holes were up to 0.8 eV too deep; formation energies were 0.5 eV off for Schottky and Frenkel pairs, nearly all in halides, and a like calculation of neutral oxygen vacancies was 0.8 eV off."}, "notes": ["Charges from +1 to −1 were calculated, in a supercell of 48 atoms whose images lie 10.9 Å apart. There, at one mean-value k-point, away from Γ, VASP relaxed nine defect structures with PBEsol, and then, with r²SCAN, the best at each charge that the defect held. A relaxation stops, often at its first step in the second functional, once it is predicted to gain under 4 meV more in the first or 8 meV in the second, and that gain is counted. One that runs out of steps may have up to 50 meV left. The size correction (after Kumagai and Oba) uses a static permittivity of 4.1 to 5.4 by axis.", "Only its likeliest places were calculated, so a lower one may have been missed. Only the nearest neighbours are listed, so longer bonds may be left out. HSE06 often makes so wide a gap too narrow, by a few tenths of an eV or, in the widest, by over 2 eV, so levels may lie further from one edge or both than is given, and one just inside the true gap may be missed. The edges' error also passes into the formation energies of charged states, and of those with a shallow or localised carrier.", "The remaining notes are on the crystal's structure and ground state.", "r²SCAN puts Cu's and Ag's filled d levels too high, so such a compound's gap is typically 1 to 2 eV too narrow, and can close."], "caution": "Some of these results are doubtful; see the notes after them.", "structure": {"cell": {"a": 5.432, "c": 10.016}, "sites": [["Cu", "2e", 0, 0, 0], ["Al", "2b", 0.5, 0, 0.25], ["Cl", "8n", 0.2329, 0.2711, 0.6278]], "relaxed_in": "r²SCAN", "starting_structure": "a calculated one from the Materials Project"}, "values": {"host_band_gap_eV": 4.49, "stable_charges": [0, -1], "further_charges_may_be_stable": true, "transition_levels": [{"charges": "0/-1", "above_valence_band_eV": 2.09, "below_conduction_band_eV": 2.4, "kind": "hole localised at the defect"}], "formation_energy_with_fermi_level_at_valence_band_top_eV": {"0": 1.07, "-1": 3.16}, "formation_energy_with_fermi_level_in_mid_gap_eV": 0.91, "growth_for_these_energies": {"favours_the_defect": "most", "chemical_potentials_from_elements_at_0_K_eV": {"Cl": -1.2}, "in_equilibrium_with": ["Cl₂ gas at 1000 K and 1 bar"]}, "opposite_growth": {"chemical_potentials_from_elements_at_0_K_eV": {"Cl": -1.27}, "in_equilibrium_with": ["elemental Cu", "solid AlCl₃ from the Materials Project"], "adds_to_formation_energy_eV": 0.07}, "unpaired_electrons": {"0": 1, "-1": 0}, "capture_of_a_carrier": {"charge_before": 0, "captures": "electron", "zero_phonon_line_eV": 2.4, "relaxation_energy_eV": 0.5, "mean_phonon_energy_meV": 37, "huang_rhys_factor": null, "classical_barrier_to_nonradiative_capture_eV": 1.79, "emission_peak_if_radiative_eV": 1.9, "emission_width_at_300_K_eV": 0.41}}, "ground_state": {"method": "r²SCAN", "program": "our DFT code", "energy_above_hull_meV_per_atom": 0, "magnetic_order": "none"}, "notes_on_the_results": {"notes": ["Aligned by the mean electrostatic potential, HSE06's valence-band top lies 1.21 eV below r²SCAN's, and its conduction-band bottom 0.23 eV above r²SCAN's, whose gap is 3.05 eV with the supercell's settings. Unless it is said below, a deep level stays put while those edges move, so its depth changes by that edge's shift.", "At the level (0/−1) the hole is localised on a single Cu (one with 4 Cl neighbours). Its energy is taken from the orbital that it empties, in the distorted cell with that orbital filled, since r²SCAN would spread it out, and moves with the valence-band top from r²SCAN to HSE06. It isn't known whether the defect can turn positive, since no starting structure put a second hole into the first one's distortion.", "At a charge of −1, it has 1 Cu at 2.26 Å and 1 Al at 2.26 Å, and 2 Cl atoms have moved 0.8 to 0.9 Å away from it. At a charge of 0 the defect has the localised hole. 80% of its orbital is on one Cu, with 8% on one Cl nearby. The Cu's 4 bonds to Cl, of 2.23 to 2.57 Å, change by between −0.05 and +0.16 Å. The Cu moves 0.48 Å relative to those neighbours.", "From its element at 0 K, whatever else that would form, it costs 1.20 eV less.", "At a charge of 0 the defect can capture an electron from the conduction-band bottom, which frees 2.40 eV. The atoms then move, by 8.0 amu^½ Å in mass-weighted distance, and give 0.50 eV to phonons, so the emission peaks at 1.90 eV. Of that relaxation, 0.18 eV is the correction for the cell's size, mostly for the ions' polarisation beyond it. The motion and its forces are only those within the cell. By the forces that set off that motion, the phonons' mean energy is 37 meV, and so the Huang–Rhys factor is 14. That makes the band 0.32 eV wide at half its height in the cold, and 0.41 eV at 300 K. The two states' parabolas cross 1.8 eV up, which is the classical barrier to capture without light. Any error in HSE06's gap passes into these energies. Stiff modes rule the phonons' mean energy, and far softer ones the atoms' motion, so that Huang–Rhys factor can't be trusted. The electron is taken from its band's edge, though by this method it first traps itself in this crystal, by 0.64 eV, which would lower the zero-phonon line by as much. In our tests in GaN, this method's emission peaks were 0.15 to 0.9 eV too low.", "These further numbers aren't settled. A state at a charge of +1 isn't counted, since this method can't put a further, loosely held hole on the same footing as the trapped first one. If it is counted, then by r²SCAN's own states, at +1, 0 and −1, without the trapped one, (+1/0) lies 0.53 eV above the valence-band top.", "By this method a hole also traps itself in the perfect crystal, by 0.26 eV, so no more than the rest of its depth binds it to the defect.", "Cl₂ is taken as no richer than at 1000 K and 1 bar, and all else is at 0 K. With the Fermi level less than 1.33 eV below the conduction-band bottom its energy is below zero, so it would form until it had pushed the Fermi level back."]}, "run_times": {"this_property": ["Our DFT code, r²SCAN single point (12 atoms, 36 k-points): 6 s on 4 vCPUs (Intel Xeon 6975P-C).", "Our DFT code, HSE06 single point with band energies (12 atoms, 18 k-points, bands at 1 k-point): 29 s on 16 vCPUs (AMD EPYC).", "Our DFT code, r²SCAN single point with band energies (12 atoms, 64 k-points, bands at 4 k-points): 13 s on 4 vCPUs (AMD EPYC).", "Our DFT code, r²SCAN DFPT Γ-point phonons, permittivity and Born charges with their ground state (12 atoms, 36 k-points, further k-points of its own for the field's response): 62 s on 4 vCPUs (Intel Xeon 6975P-C).", "pydefect, finite-size charge corrections, 14 runs: 2 to 5 s each on 4 vCPUs, summing to 42 s.", "Its runs, timed or not, include those on the perfect crystal, and any on an element, but not those behind its hull of competing phases."]}}